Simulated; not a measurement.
{"formula": "CuSe3O9", "space_group": "Cc", "property": "relaxed structure and formation energy", "method": {"name": "r²SCAN", "program": "dft", "known_error": "On oxides and halides in our tests, it missed measured formation enthalpies by 0.07 eV per atom and volumes by 1% on average. Its competing phases and elements may have used any of our builds. Put on one zero, their energies agreed within 0.13 meV per atom in nine of ten, but about one magnetic run in fifty ended in another state."}, "notes": ["The hull is built from a list of measured and predicted phases of these elements, in the same method. Most of those were relaxed by a learned potential and then loosely by DFT, which in a few left the potential's cell as it was.", "In our tests the cohesive energies of 22 transition metals missed by 0.4 eV per atom on average, and a compound carries its elements' errors in proportion.", "A label such as Se1 counts that element's sites, in the structure's order.", "The formation energy is relative to fcc Cu, trigonal Se and O₂ molecules.", "Our list of phases has no other structure of this formula, so none was compared.", "r²SCAN binds monovalent Cu in oxides too weakly against divalent Cu and the metal, by about 0.1 eV for each Cu atom in our test against measurement. So it makes Cu₂O unstable against CuO and Cu, though the real one is stable.", "r²SCAN can choose the wrong magnetic order, or give one to a crystal that really has none."], "caution": "Some of these results are doubtful; see the notes after them.", "structure": {"cell": {"a": 12.58, "b": 7.968, "c": 9.811, "beta": 124.78}, "sites": [["Cu", "4a", 0, 0.1679, 0], ["Se", "4a", 0.14, 0.1428, 0.8156], ["Se", "4a", 0.2075, 0.4835, 0.2048], ["Se", "4a", 0.347, 0.2108, 0.6485], ["O", "4a", 0.0066, 0.1305, 0.8127], ["O", "4a", 0.1, 0.0597, 0.6426], ["O", "4a", 0.0963, 0.4172, 0.7093], ["O", "4a", 0.1575, 0.3094, 0.0973], ["O", "4a", 0.2622, 0.1072, 0.4767], ["O", "4a", 0.2429, 0.3997, 0.5843], ["O", "4a", 0.3387, 0.4644, 0.3913], ["O", "4a", 0.3717, 0.1466, 0.8186], ["O", "4a", 0.4822, 0.2781, 0.6775]], "relaxed_in": "r²SCAN", "before_relaxation": {"source": "a calculated one from the Alexandria database", "space_group": "Cc", "cell": {"a": 12.907, "b": 8.078, "c": 10.114, "beta": 124.2}, "sites": [["Cu", "4a", 0, 0.1779, 0], ["Se", "4a", 0.1407, 0.1417, 0.8191], ["Se", "4a", 0.2146, 0.4776, 0.2103], ["Se", "4a", 0.344, 0.2109, 0.6461], ["O", "4a", 0.0091, 0.1384, 0.8192], ["O", "4a", 0.0964, 0.0568, 0.6483], ["O", "4a", 0.1074, 0.4166, 0.7167], ["O", "4a", 0.1614, 0.303, 0.1032], ["O", "4a", 0.2531, 0.1094, 0.4779], ["O", "4a", 0.2533, 0.4123, 0.5904], ["O", "4a", 0.3423, 0.453, 0.3943], ["O", "4a", 0.3674, 0.1499, 0.8143], ["O", "4a", 0.48, 0.2647, 0.6715]]}}, "values": {"formation_energy_eV_per_atom": -0.571, "energy_above_hull_meV_per_atom": 76, "cohesive_energy_eV_per_atom": 3.42, "band_gap_eV": 1.49, "gap_is_direct": false, "least_direct_gap_eV": 1.54, "density_g_per_cm3": 3.65, "volume_Å3_per_atom": 15.53, "magnetic_order": "ferromagnetic", "kind_of_order_is_decided_in_this_method": true, "net_moment_μB_per_formula_unit": 1.0, "dimensions_of_bonding": 3, "is_polar": true, "nearest_neighbours_Å": {"Se–O": 1.6, "Cu–O": 1.91}, "neighbours": {"Cu": "5 O at 1.91 to 2.20 Å [CuO₅ square pyramid]", "Se1": "2 O at 1.61 and 1.66 Å (105° apart)", "Se2": "4 O (2 at 1.63, 1 at 1.64 and 1 at 1.75 Å) [SeO₄ tetrahedron, angles 100 to 115°]", "Se3": "4 O (3 at 1.60 to 1.65 and 1 at 1.85 Å)", "O1, O4, O7 and O9": "1 Se at 1.63 to 1.66 Å and 1 Cu at 1.91 to 1.99 Å (Se–O–Cu 124 to 137°)", "O2": "1 Se at 1.61 Å and 1 Cu at 2.20 Å (Se–O–Cu 137°)", "O3, O5 and O8": "1 Se at 1.60 to 1.63 Å", "O6": "2 Se at 1.75 and 1.85 Å (127° apart)"}, "lowest_mixture_of_other_formulas": [{"formula": "SeO2", "space_group": "P4_2/mbc", "share_of_atoms": 0.462, "formation_energy_eV_per_atom": -0.705, "structure_is_from": "the Materials Project"}, {"formula": "CuSeO4", "space_group": "Pnma", "share_of_atoms": 0.462, "formation_energy_eV_per_atom": -0.693, "structure_is_from": "the Materials Project"}, {"formula": "O2", "space_group": "C2/m", "share_of_atoms": 0.077, "formation_energy_eV_per_atom": -0.028, "structure_is_from": "the Materials Project"}], "energy_above_that_mixture_meV_per_atom": 76}, "notes_on_the_results": {"notes": ["DFT reaches this structure both by itself and after a learned potential has taken the relaxation's first steps. No distortion of lower symmetry was looked for, except any that an order of spins or orbitals brings, so the crystal may be unstable against one.", "Through its 5 O, Cu shares corners with 5 Se. Through its 2 O, Se1 shares corners with 2 Cu. Through its 4 O, Se2 shares corners with 2 Cu and 1 Se (Se–O–Se 127°). Through its 4 O, Se3 shares corners with 1 Cu and 1 Se (Se–O–Se 127°).", "The band gap is indirect, from a point near k = (0, 0.5, 0) to the zone-boundary point k = (1, 0, 0). Both edges of the gap belong to the minority spin. The least direct gap within one spin lies at a point near k = (1, 0.2, 0). Here k is in the reciprocal axes of the conventional cell.", "Without a U, the gap in r²SCAN of a compound with moments on an open d shell can be several times too narrow."]}, "run_times": {"relaxation_and_ground_state": ["The learned potential PET-MAD, first guess at the structure, which DFT may not use (26 atoms): 31 s on 4 vCPUs (AMD EPYC).", "r²SCAN single point, 19 runs (spin-polarised): from 9 s (26 atoms, 36 k-points, light settings) to 4.8 min (104 atoms, 32 k-points) on 16 vCPUs (AMD EPYC), summing to 13 min.", "r²SCAN single point (26 atoms, 3×3×3 k-mesh, light settings): 17 s on 4 vCPUs (AMD EPYC).", "r²SCAN relaxation, 2 runs (26 atoms, spin-polarised): 39 s (16 k-points, 10 steps) and 48 s (3×3×3 k-mesh, 11 steps) on 16 vCPUs (AMD EPYC).", "r²SCAN single point with band energies, 3 runs (26 atoms, 128 k-points, spin-polarised): from 41 s (bands at 22 k-points) to 87 s (bands at 15 k-points) on 16 vCPUs, summing to 3.4 min.", "Together these used 4.8 vCPU-hours."]}}